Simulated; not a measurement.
{"material": "Pm-3n Mo₃Ge(111) on R-3m PtTe(0001)", "family": "joints between two conductors", "design": {"substrate": "PtTe", "film": "Mo3Ge", "fit": 1}, "method": "One abrupt interface between two stoichiometric slabs in vacuum, at 0 K, with the film strained to the substrate. Indices are on the axes of each space group's standard setting. Each crystal was relaxed beforehand in r²SCAN+rVV10 in VASP. The learned potential PET-MAD ranked its faces and endings, and with D3 chose the arrangement, and but for magnetic metals and some other magnets set the film's thinning and inner displacements and each slab's far face, which DFT holds as they are. r²SCAN+rVV10 in our DFT code (PAW, 480 eV, dipole correction) relaxed up to 6 Å on each side of the interface, and the same atoms of each slab alone, for up to three pairs of endings. The values are those of the pair with the highest work of separation less the cost of its two cuts, which is the potential's less what the bare slabs gain in DFT.", "check_against_measurements": {"summary": "The works were compared with published values for 30 pairs. The 6 pairs of solid elements, whose values rest on estimated surface energies, were 0.27 J/m² off (root mean square), but the 24 of a metal on a carbide, nitride or boride, mostly measured as liquid drops and then raised by 28% (the median by which the solid metals' calculated surface energies exceed their liquids' measured surface tensions), were 1.3 J/m² too high on average, and their differences hardly beat predicting none (1.15 against 1.26 J/m²). The work functions of 41 faces, nearly all of elements, were 0.31 eV off, and 0.11 eV too low on average. Works between other compounds, and the distance, are unchecked. About a fifth of the library was added after this comparison: most of its magnets, ordered alloys and semimetals, every crystal of over 24 atoms, and those with Pr, Nd or a noble gas.", "properties": {"work of separation": {"bar": "missed, with an error in a change of 1.18 J/m², against a bar of 0.45 and 1.44 for predicting no change", "least_change_taken_as_resolved": "1.45 J/m²"}, "contact potential": {"bar": "missed, with an error in a change of 0.41 eV, against a bar of 0.30 and 0.82 for predicting no change", "least_change_taken_as_resolved": "0.45 eV"}}}, "warnings": ["Nothing tests how far the two crystals would react in time, or whether this interface could be grown. Other faces, endings or oxygen contents can give very different values."], "substrate": {"formula": "PtTe", "space_group": "R-3m", "lattice_lengths_A": [3.96, 3.96, 20.328], "face": "(0001)", "cells_in_the_ending": 1, "outer_planes_before_relaxing": "Te, Pt at 1.2 Å, Pt at 2.7 Å", "on_the_relaxed_bare_face": "each element's outermost atom lies at a depth of 0.0 Å for Te and 1.2 Å for Pt", "bare_work_function_eV": 4.78}, "film": {"formula": "Mo3Ge", "space_group": "Pm-3n", "lattice_lengths_A": [4.932, 4.932, 4.932], "face": "(111)", "cells_in_the_ending": 1, "outer_planes_before_relaxing": "Mo₃, Ge at 0.7 Å, Mo₃ at 1.4 Å, Ge at 2.1 Å", "on_the_relaxed_bare_face": "each element's outermost atom lies at a depth of 0.0 Å for Mo and 0.6 Å for Ge", "note": "The lattice lengths are the unstrained crystal's, and the bare levels the strained film's.", "bare_work_function_eV": 4.1}, "fit": "1 cell of Mo₃Ge(111) on 3 of PtTe(0001), with [1-10] along [10-10], in 40.7 Å² and 60 atoms; the film is strained by −1.7% and −1.7% in the plane and +1.5% along its normal", "values": {"work_of_separation_J_per_m2": 2.55, "shortest_distance_across_A": 2.72, "contact_potential_eV": -0.68}, "standard_errors": {}, "definitions": {"work_of_separation_J_per_m2": "The energy to part the interface into two relaxed slabs, with the film still strained.", "shortest_distance_across_A": "The shortest distance between an atom of the substrate and one of the film.", "contact_potential_eV": "The film's work function less the substrate's, on the bare faces that join."}, "search": ["the learned potential PET-MAD, with D3's dispersion, relaxed 32 placings of 2 pairs of endings, and has a work of separation of 2.48 J/m² for this one", "PtTe ends, before relaxing and in one cell of its face, in Te, Pt at 1.2 Å, Pt at 2.7 Å", "Mo₃Ge ends, before relaxing and in one cell of its face, in Mo₃, Ge at 0.7 Å, Mo₃ at 1.4 Å, Ge at 2.1 Å"], "other_endings": ["in the same DFT with Mo₃Ge ending in Ge, Mo₃ at 0.7 Å, Ge at 1.4 Å, Mo₃ at 2.1 Å, which ranks 0.81 J/m² behind: contact potential −0.25 eV and work of separation 1.78 J/m², with a bare work function of 4.53 eV for Mo₃Ge and Mo–Te nearest across (its joined cell's furthest atom, of Ge, moved 0.24 Å)"], "bonding": "shortest distance across 2.72 Å (Mo–Te, the film's atom first); contacts within 1.17 times their covalent radii and 0.7 Å of both atoms' shortest: Mo–Te 29.5 per nm² at 2.72–3.18 Å, Ge–Te 2.5 per nm² at 2.83 Å, Mo–Pt 7.4 per nm² at 3.12 Å", "structure": {"cell_A": [[0.0, 6.859, 0.0], [-5.94, -3.429, 0.0], [0.0, 0.0, 38.4]], "symbols": "Te Pt Pt Te Te Pt Pt Te Te Pt Pt Te Te Pt Pt Te Te Pt Pt Te Te Pt Pt Te Ge Mo Mo Mo Ge Mo Mo Mo Ge Mo Mo Mo Ge Mo Mo Mo Ge Mo Mo Mo Ge Mo Mo Mo Ge Mo Mo Mo Ge Mo Mo Mo Ge Mo Mo Mo", "substrate_atoms": 24, "positions_from_the_learned_potential_A": [[-1.99, 3.43, 6.86], [-3.97, 2.28, 8.1], [-1.98, 1.14, 9.58], [-3.96, 0.0, 10.84], [-3.96, 2.29, 13.74], [-1.96, 1.13, 14.86], [-2.08, 3.35, 16.35], [-3.95, 2.3, 18.41], [-3.97, -0.0, 6.86], [-0.01, 2.28, 8.1], [-3.96, -2.29, 9.58], [-0.0, 0.0, 10.84], [-0.0, 2.29, 13.55], [-3.96, -2.25, 14.86], [-3.98, 0.14, 16.36], [-5.94, -1.14, 17.47], [-0.01, -0.0, 6.86], [-1.99, -1.15, 8.1], [-0.0, 4.57, 9.58], [-1.98, 3.43, 10.84], [-1.98, -1.14, 13.54], [-0.02, 4.56, 14.86], [-5.81, 3.39, 16.36], [-1.97, -1.14, 17.34], [-3.95, 2.31, 31.54], [-4.44, -0.38, 30.81], [-1.36, 3.2, 30.81], [-0.07, 0.65, 30.81], [-1.96, -1.13, 30.21], [-5.41, 1.39, 29.51], [-2.42, 1.49, 29.52], [-4.0, 4.03, 29.52], [-5.92, -1.13, 28.68], [-0.49, -0.27, 28.03], [-3.43, -0.27, 28.03], [-1.96, 4.03, 28.04], [-3.94, 2.31, 27.34], [-1.48, 1.44, 26.61], [-4.42, -1.98, 26.61], [-5.93, 0.6, 26.61], [-1.96, -1.12, 25.89], [-2.46, 3.16, 25.16], [-5.43, 3.16, 25.16], [-3.94, 0.59, 25.16], [-5.92, -1.12, 24.47], [-3.45, -1.98, 23.71], [-0.47, 4.87, 23.71], [-1.96, 0.59, 23.72], [-3.94, 2.31, 23.0], [-4.43, -0.26, 22.32], [-1.47, 3.17, 22.32], [-5.93, -2.85, 22.33], [-1.96, -1.12, 21.55], [-5.46, 1.5, 20.83], [-2.48, 1.4, 20.83], [-3.88, 4.02, 20.83], [-5.92, -1.12, 20.31], [-0.53, -0.15, 19.45], [-3.52, -0.37, 19.46], [-1.84, 4.0, 19.46]], "relaxed_positions_A": [[-1.99, 3.43, 6.86], [-3.97, 2.28, 8.1], [-1.98, 1.14, 9.58], [-3.96, 0.0, 10.84], [-3.94, 2.28, 13.73], [-1.94, 1.13, 14.85], [-2.06, 3.34, 16.37], [-3.94, 2.29, 18.45], [-3.97, -0.0, 6.86], [-0.01, 2.28, 8.1], [-3.96, -2.29, 9.58], [-0.0, 0.0, 10.84], [0.03, 2.28, 13.53], [-3.94, -2.28, 14.85], [-3.97, 0.14, 16.37], [-5.92, -1.14, 17.48], [-0.01, -0.0, 6.86], [-1.99, -1.15, 8.1], [-0.0, 4.57, 9.58], [-1.98, 3.43, 10.84], [-1.96, -1.15, 13.51], [0.0, 4.56, 14.85], [-5.79, 3.38, 16.38], [-1.96, -1.14, 17.3], [-3.95, 2.3, 31.55], [-4.44, -0.38, 30.82], [-1.36, 3.19, 30.82], [-0.08, 0.64, 30.82], [-1.96, -1.13, 30.22], [-5.41, 1.38, 29.53], [-2.42, 1.48, 29.53], [-4.01, 4.03, 29.53], [-5.92, -1.14, 28.69], [-0.49, -0.28, 28.05], [-3.44, -0.28, 28.05], [-1.97, 4.02, 28.05], [-3.94, 2.3, 27.36], [-1.48, 1.43, 26.62], [-4.43, -1.99, 26.62], [-5.93, 0.59, 26.62], [-1.97, -1.13, 25.9], [-2.46, 3.15, 25.18], [-5.43, 3.15, 25.18], [-3.95, 0.58, 25.18], [-5.93, -1.14, 24.49], [-3.45, -1.99, 23.73], [-0.48, 4.86, 23.73], [-1.97, 0.58, 23.73], [-3.95, 2.3, 22.99], [-4.45, -0.27, 22.33], [-1.47, 3.14, 22.33], [-5.92, -2.84, 22.33], [-1.96, -1.13, 21.56], [-5.46, 1.51, 20.83], [-2.51, 1.38, 20.83], [-3.86, 4.0, 20.83], [-5.92, -1.13, 20.31], [-0.56, -0.15, 19.41], [-3.52, -0.4, 19.41], [-1.82, 4.01, 19.41]], "largest_force_eV_per_A": 0.063}, "run_times": ["structure search with the learned potential PET-MAD and D3 (60 atoms): 162 s on 16 vCPUs (Intel Xeon).", "r²SCAN+rVV10 relaxation of a slab in our DFT code, 5 runs (24 to 60 atoms): 65 to 299 s each on 16 vCPUs (AMD EPYC).", "r²SCAN+rVV10 single point of a slab in our DFT code, 5 runs (24 to 60 atoms): 34 to 177 s each on 16 vCPUs (AMD EPYC, Intel Xeon)."]}